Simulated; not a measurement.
{"formula": "BaMgO2", "space_group": "P3_121", "property": "Seebeck coefficient against doping and temperature", "of": {"carriers": "electrons"}, "method": {"name": "Boltzmann equation at a constant relaxation time, on HSE06's bands with spin–orbit coupling, as our own script fitted them to its levels and r²SCAN's", "program": "The DFT code and BoltzTraP2 26.3.1", "known_error": "In our only tests with gaps over 1 eV in r²SCAN, on three oxides and TiCoSb, whose gaps reach 2.2 eV, it fell short of all 14 measured coefficients, typically by a third."}, "notes": ["BoltzTraP2 interpolated the bands from 55 k-points that symmetry leaves distinct, and misses further points near the edges by about 3 meV.", "Each mass is that of one parabolic band with as many electrons and the same conductivity or Seebeck coefficient.", "The values without an axis are for grains of all orientations side by side.", "While one sign of carrier conducts, the coefficient depends on how the relaxation time changes with energy, and not on its length. The second set of values has scattering in proportion to the density of states, which in doped crystals missed measurements by more, nearly always falling short, and sometimes had the wrong sign.", "The highest power factor is sought among the dopings of 10¹⁷ to 10²¹ per cm³ that give the coefficient the carriers' own sign, and leave the Fermi level within 0.5 eV of the gap.", "Doping only moves the Fermi level in the static crystal's bands, which is crude at 10²¹ per cm³. Phonon drag and polarons are left out, and whether the crystal can be so doped or so heated isn't calculated.", "The remaining notes are on the crystal's structure and ground state.", "The gap in r²SCAN is typically 20 to 30% too narrow, by our tests."], "caution": "Some of these results are doubtful; see the notes after them.", "structure": {"cell": {"a": 5.901, "c": 6.753}, "sites": [["Ba", "3a", 0.3453, 0, "1/3"], ["Mg", "3b", 0.4248, 0, "5/6"], ["O", "6c", 0.1308, 0.702, 0.9599]], "relaxed_in": "r²SCAN", "starting_structure": "a calculated one from the Materials Project"}, "values": {"net_doping_per_cm3": [1e+18, 1e+19, 1e+20, 1e+21], "seebeck_coefficient_microvolt_per_K": {"300 K": [-388, -199, -62, null], "600 K": [-479, -284, -114, null], "900 K": [-532, -336, -155, null]}, "seebeck_coefficient_with_scattering_by_density_of_states_microvolt_per_K": {"300 K": [-338, -155, -37, null], "600 K": [-428, -235, -75, null], "900 K": [-479, -283, -107, null]}, "seebeck_coefficient_by_axis_microvolt_per_K": {"a": {"300 K": [-388, -199, -62, null], "600 K": [-480, -285, -115, null], "900 K": [-534, -338, -157, null]}, "c": {"300 K": [-387, -198, -61, null], "600 K": [-477, -282, -112, null], "900 K": [-529, -333, -150, null]}}, "conductivity_over_relaxation_time_1e18_per_ohm_m_s": {"300 K": [0.062, 0.62, 5.8, null], "600 K": [0.06, 0.59, 5.6, null], "900 K": [0.057, 0.57, 5.4, null]}, "conductivity_over_relaxation_time_by_axis_1e18_per_ohm_m_s": {"a": {"300 K": [0.061, 0.6, 5.7, null], "600 K": [0.058, 0.58, 5.5, null], "900 K": [0.056, 0.56, 5.4, null]}, "c": {"300 K": [0.066, 0.65, 6.0, null], "600 K": [0.063, 0.62, 5.8, null], "900 K": [0.059, 0.59, 5.5, null]}}, "fermi_level_above_the_conduction_band_bottom_eV": {"300 K": [-0.05, 0.02, 0.17, null], "600 K": [-0.16, -0.03, 0.15, null], "900 K": [-0.29, -0.1, 0.13, null]}, "conductivity_mass_in_electron_masses": {"300 K": [0.45, 0.46, 0.49, null], "600 K": [0.47, 0.47, 0.5, null], "900 K": [0.49, 0.5, 0.52, null]}, "seebeck_mass_in_electron_masses": {"300 K": [0.44, 0.44, 0.45, null], "600 K": [0.45, 0.45, 0.45, null], "900 K": [0.45, 0.45, 0.46, null]}, "highest_power_factor_over_relaxation_time_1e10_W_per_m_K2_s": {"300 K": 2.7, "600 K": 7.4, "900 K": 13}, "doping_at_that_power_factor_per_cm3": {"300 K": 3e+19, "600 K": 7e+19, "900 K": 1e+20}, "seebeck_coefficient_at_that_power_factor_microvolt_per_K": {"300 K": -131, "600 K": -135, "900 K": -142}, "gap_of_these_bands_eV": 4.7}, "ground_state": {"method": "r²SCAN", "program": "dft", "energy_above_hull_meV_per_atom": 55, "magnetic_order": "none"}, "notes_on_the_results": {"notes": ["The bands are r²SCAN's, corrected by a fit to HSE06's own levels at 48 k-points. Near the edges the fit misses a point that is left out of it by about 2 meV, on average.", "The bands have a gap of 4.70 eV, against a gap of 3.79 eV in r²SCAN with spin–orbit coupling.", "Within 0.3 eV of their bottom, the conduction bands have minima at Γ (one valley).", "A null Seebeck coefficient at one doping is where the Fermi level would lie over 0.5 eV beyond the gap, which wasn't calculated."]}, "run_times": {"this_property": ["r²SCAN+SOC single point with band energies, 6 runs (12 atoms, 4×4×4 k-mesh): from 7 s (bands at 9 k-points) to 24 s (bands at 48 k-points) on 16 vCPUs, summing to 78 s.", "Gaussian-process model of a hybrid's correction to the bands, 3 runs: 1 to 2 s each on 4 vCPUs (AMD EPYC), summing to 5 s.", "HSE06+SOC single point with band energies, 2 runs (12 atoms, 18 k-points, light settings): 2.5 min (bands at 23 k-points) and 8.2 min (bands at 19 k-points) on 16 vCPUs.", "BoltzTraP2, band interpolation and Boltzmann transport (12 atoms, 30 bands, 55 irreducible k-points): 11 s on 4 vCPUs (AMD EPYC).", "BoltzTraP2, band interpolation and search for valleys (12 atoms, 30 bands, 55 irreducible k-points): 3 s on 4 vCPUs (AMD EPYC).", "Together these used 3.2 vCPU-hours."]}}